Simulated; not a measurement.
{"material": "amorphous SiO₂/largely crystalline HfO₂ with an oxide layer of 50% Ho and 50% Tl", "family": "dipole layers between amorphous silica and largely crystalline hafnia", "design": {"dopant": "Ho", "codopant": "Tl", "share": 50}, "added_cations_1e14_per_cm2": {"Ho": 3.63, "Tl": 3.63}, "method": "Learned potentials made this structure. NEP89 quenched the two films, and PET-MAD relaxed them, and then, with every mass set to 25 u, melted the middle of the stack at 5000 K, held it at 3200 K for 4.5 ps, cooled it to 1400 K in 9 ps and then to 100 K, and relaxed it. r²SCAN in our DFT code at 500 eV (PAW, Γ point, dipole correction) then relaxed it for up to 12 steps, towards 0.12 eV/Å. Atoms tagged 0 stayed where the potentials put them, and those tagged 2 moved as one body. The undoped stacks' and crystalline oxides' values were calculated beforehand in our DFT code, with the same PAW files. A threshold shift is the vacuum step of a blank, which is the same stack with a layer of HfO₂, less this stack's. The learned potential is poor for open 4f shells, so it melted Y in place of Ho, and only the DFT relaxation tells the two apart. There Ho is trivalent, with its 4f electrons held in the core, so their levels are left out of the gap.", "check_against_measurements": "This method missed its check: for six elements, differences between mean shifts were 0.32 V off, where 0.25 was allowed and predicting no change gives 0.44. That supports a large change's direction, and not its size. The other quantities are unchecked. No measured shift was compared for Ho. No measured shift was compared for Tl.", "limits": "There is no silicon channel, gate metal or fixed charge, and the layer was put at the interface by hand. The potentials have no explicit long-range electrostatics. PET-MAD's energies favour large dipoles more than r²SCAN's do, so it probably exaggerates differences between layers. The slab's free faces can set its gap. The melt's height is fixed by an assumed volume for each oxide, which the added thickness mostly repeats.", "note": "This is one small glass. Its step scatters from glass to glass by 0.6 to 1.2 V, depending on the layer, so only the mean of many is a prediction. A state's shares are as our DFT code divides it among the atoms, and another division would give other shares.", "caution": "Some of these results are doubtful; see the notes after them.", "zero_of_the_shifts": "The blank only adds HfO₂ to HfO₂, which should shift nothing, yet its vacuum step lies 0.26 ± 0.05 V from that of the stack with no layer, for an unknown cause. So the zero of these shifts is unsure by about that much, and those from the blank were mostly more negative than the measured ones.", "threshold_shift_of_all_cells_V": {"mean": -0.807, "standard_error": 0.076, "cells": 126, "mean_from_the_stack_with_no_layer": -0.536}, "r2SCAN": {"vacuum_step_hafnia_less_silica_eV": 0.934, "slab_gap_eV": 2.874, "highest_filled_state_shares": {"O": 0.95, "Si": 0.0, "Hf": 0.05, "Ho": 0.0, "Tl": 0.0}, "lowest_empty_state_shares": {"O": 0.42, "Si": 0.04, "Hf": 0.0, "Ho": 0.03, "Tl": 0.51}, "threshold_shift_V": -2.273, "largest_force_left_eV_per_angstrom": 0.105, "dopants": {"Ho": {"effective_coordination_number": 4.68, "oxygen_bond_angstrom": 2.189, "share_of_its_oxygens_on_Si": 0.32, "share_of_its_oxygens_on_Hf": 0.74}, "Tl": {"effective_coordination_number": 2.91, "oxygen_bond_angstrom": 2.547, "share_of_its_oxygens_on_Si": 0.69, "share_of_its_oxygens_on_Hf": 0.31}}, "Si_O_Si_bridges": 44, "oxygens_on_one_Si": 8, "O_O_bonds": 0}, "structure_from_the_learned_potentials": {"cell_angstrom": [10.5, 10.5, 30.0], "elements": "O Si O O O O Si O O O Si O O O Si O O Si O Si O Si O O O Si O Si Si O Si Si O O O O Si O O O O O Si O O O O O Si Si Si Si O O O O O O O O Si O O Si Si Si O O Si O Si O Hf O O O Hf Hf Hf O O O Hf Hf O O O Hf Hf O O Hf O O O O Hf O O Hf Hf Hf O O O O O O Hf O Hf O O O O O Hf O Hf Hf O Hf O Hf O O O O O O Hf O Hf O O O O O Hf Hf O O O O O O Ho Ho O Tl Tl Ho O Tl O O O Ho O Tl", "tags": "1010111101100101101110101000101111011100001000010010101001000001011011002222222111221221121211111221122211222111212121212121212122112212121112111111111111111111", "positions_angstrom": [[0.457, 8.296, 14.596], [9.276, 6.598, 9.157], [10.203, 10.345, 12.762], [2.996, 5.014, 5.44], [6.561, 0.596, 11.335], [9.216, 0.305, 10.421], [9.417, 3.442, 12.498], [6.009, 9.066, 13.604], [1.563, 6.036, 7.17], [8.633, 6.24, 10.617], [0.099, 0.352, 11.34], [9.256, 2.443, 7.724], [2.486, 1.594, 9.164], [5.959, 6.632, 14.688], [8.118, 1.306, 7.613], [8.374, 2.495, 11.593], [2.007, 5.686, 13.452], [5.619, 5.34, 8.711], [1.399, 10.087, 10.641], [2.77, 0.328, 10.175], [8.784, 4.848, 13.077], [3.418, 9.474, 7.694], [4.171, 4.76, 12.722], [8.483, 7.932, 8.638], [5.133, 1.038, 13.527], [4.455, 5.193, 6.142], [5.246, 6.572, 5.78], [1.819, 4.564, 6.507], [6.015, 10.487, 14.492], [4.248, 5.209, 7.8], [1.074, 2.398, 14.606], [0.953, 3.345, 10.573], [10.167, 2.755, 13.761], [10.352, 4.186, 11.4], [0.328, 7.123, 9.103], [6.643, 5.058, 11.997], [6.914, 7.804, 14.167], [2.337, 3.972, 11.156], [0.644, 3.569, 9.011], [4.739, 2.2, 7.857], [10.146, 8.079, 6.729], [4.772, 8.794, 7.118], [8.004, 5.888, 12.09], [6.522, 4.073, 8.191], [7.016, 1.912, 6.579], [3.622, 9.763, 9.296], [6.17, 6.789, 8.238], [5.216, 10.187, 15.865], [5.922, 2.996, 7.1], [5.887, 7.631, 6.865], [7.896, 1.24, 10.6], [8.675, 8.676, 7.213], [1.226, 0.831, 15.0], [8.685, 10.321, 7.261], [0.705, 1.87, 11.182], [0.257, 4.085, 6.404], [2.465, 3.141, 7.028], [7.725, 7.312, 12.771], [2.119, 8.528, 7.547], [7.323, 1.287, 9.028], [10.026, 3.853, 7.857], [3.101, 0.407, 6.961], [5.366, 3.873, 5.84], [5.262, 4.425, 11.573], [0.922, 7.451, 7.609], [5.187, 1.298, 11.947], [3.804, 0.69, 11.361], [9.201, 5.213, 8.258], [2.543, 4.365, 12.748], [5.031, 5.239, 10.191], [3.167, 1.871, 7.708], [7.318, 8.254, 6.375], [9.75, 2.54, 23.031], [8.395, 9.543, 24.491], [3.144, 6.039, 24.501], [8.395, 6.039, 24.493], [9.763, 6.038, 23.024], [7.093, 4.287, 24.13], [9.763, 9.54, 23.022], [7.101, 6.289, 20.03], [3.488, 4.848, 16.241], [4.486, 0.481, 18.628], [1.848, 7.789, 24.131], [7.1, 7.79, 24.122], [4.377, 7.851, 18.657], [8.336, 0.803, 22.541], [5.945, 2.541, 24.559], [0.103, 5.996, 18.937], [8.11, 7.924, 20.468], [3.087, 4.282, 22.55], [9.628, 5.995, 20.869], [1.84, 0.791, 24.138], [5.31, 2.829, 11.431], [9.551, 1.385, 16.337], [1.492, 7.5, 19.34], [7.475, 0.574, 14.62], [0.309, 9.246, 19.181], [0.692, 2.54, 24.561], [5.616, 4.287, 22.746], [2.496, 3.766, 17.639], [8.264, 4.418, 20.46], [4.51, 6.04, 23.029], [0.367, 4.287, 22.748], [5.955, 6.045, 24.551], [6.368, 2.905, 17.142], [7.232, 9.621, 20.264], [3.099, 7.792, 22.547], [5.614, 0.794, 22.746], [4.498, 2.541, 23.038], [4.17, 6.244, 20.877], [3.236, 0.722, 20.271], [6.49, 3.842, 19.868], [5.956, 9.538, 24.552], [2.193, 9.771, 17.539], [5.625, 7.791, 22.735], [9.195, 2.61, 20.893], [7.093, 0.792, 24.13], [10.128, 0.683, 18.955], [4.51, 9.541, 23.03], [1.243, 8.107, 16.297], [3.136, 2.542, 24.519], [3.19, 7.958, 20.413], [8.337, 4.28, 22.542], [5.551, 2.289, 18.938], [0.703, 6.043, 24.555], [1.846, 9.748, 20.383], [3.144, 9.542, 24.503], [7.424, 1.47, 19.006], [0.366, 0.794, 22.747], [3.085, 0.803, 22.552], [4.146, 9.367, 17.335], [4.296, 9.581, 20.932], [1.842, 4.287, 24.137], [8.387, 2.541, 24.51], [9.374, 7.789, 18.906], [0.377, 7.79, 22.738], [2.256, 3.031, 13.646], [8.35, 7.792, 22.537], [8.574, 0.685, 20.39], [0.853, 0.949, 17.13], [9.699, 9.447, 20.909], [0.702, 9.537, 24.554], [4.48, 2.18, 20.794], [8.054, 8.279, 15.179], [9.174, 4.482, 18.62], [4.238, 3.777, 18.551], [8.427, 2.656, 17.518], [9.45, 10.115, 14.864], [10.412, 9.477, 17.001], [0.614, 7.575, 12.37], [6.038, 8.555, 10.787], [5.218, 5.637, 19.184], [3.266, 7.99, 15.954], [5.708, 3.447, 15.054], [1.18, 3.01, 16.14], [1.606, 4.775, 18.987], [2.133, 1.862, 18.469], [3.818, 6.256, 14.793], [0.425, 6.433, 16.958], [8.731, 5.97, 15.928]]}, "structure_after_r2SCAN": {"cell_angstrom": [10.5, 10.5, 30.0], "elements": "O Si O O O O Si O O O Si O O O Si O O Si O Si O Si O O O Si O Si Si O Si Si O O O O Si O O O O O Si O O O O O Si Si Si Si O O O O O O O O Si O O Si Si Si O O Si O Si O Hf O O O Hf Hf Hf O O O Hf Hf O O O Hf Hf O O Hf O O O O Hf O O Hf Hf Hf O O O O O O Hf O Hf O O O O O Hf O Hf Hf O Hf O Hf O O O O O O Hf O Hf O O O O O Hf Hf O O O O O O Ho Ho O Tl Tl Ho O Tl O O O Ho O Tl", "tags": "1010111101100101101110101000101111011100001000010010101001000001011011002222222111221221121211111221122211222111212121212121212122112212121112111111111111111111", "positions_angstrom": [[0.642, 8.624, 14.575], [9.276, 6.598, 9.157], [10.206, 10.516, 12.774], [2.996, 5.014, 5.44], [6.597, 0.676, 11.335], [9.281, 0.434, 10.402], [9.391, 3.561, 12.467], [6.079, 9.225, 13.585], [1.563, 6.036, 7.17], [8.601, 6.265, 10.586], [0.144, 0.486, 11.358], [9.256, 2.443, 7.724], [2.486, 1.594, 9.164], [6.045, 6.8, 14.64], [8.118, 1.306, 7.613], [8.366, 2.612, 11.539], [2.094, 6.029, 13.294], [5.619, 5.34, 8.711], [1.425, 10.159, 10.692], [2.801, 0.352, 10.186], [8.777, 4.964, 13.054], [3.418, 9.474, 7.694], [4.193, 4.894, 12.697], [8.483, 7.932, 8.638], [5.173, 1.179, 13.506], [4.455, 5.193, 6.142], [5.246, 6.572, 5.78], [1.819, 4.564, 6.507], [6.141, 10.678, 14.429], [4.248, 5.209, 7.8], [1.062, 2.681, 14.578], [0.978, 3.459, 10.584], [10.136, 2.89, 13.725], [10.34, 4.285, 11.365], [0.328, 7.123, 9.103], [6.632, 5.193, 11.979], [7.013, 7.974, 14.147], [2.336, 4.18, 11.096], [0.644, 3.569, 9.011], [4.739, 2.2, 7.857], [10.146, 8.079, 6.729], [4.772, 8.794, 7.118], [7.996, 5.999, 12.079], [6.522, 4.073, 8.191], [7.016, 1.912, 6.579], [3.622, 9.763, 9.296], [6.17, 6.789, 8.238], [5.426, 10.436, 15.848], [5.922, 2.996, 7.1], [5.887, 7.631, 6.865], [7.926, 1.312, 10.597], [8.675, 8.676, 7.213], [1.303, 1.128, 14.956], [8.685, 10.321, 7.261], [0.789, 1.982, 11.199], [0.257, 4.085, 6.404], [2.465, 3.141, 7.028], [7.755, 7.448, 12.717], [2.119, 8.528, 7.547], [7.323, 1.287, 9.028], [10.026, 3.853, 7.857], [3.101, 0.407, 6.961], [5.366, 3.873, 5.84], [5.274, 4.507, 11.578], [0.922, 7.451, 7.609], [5.225, 1.394, 11.928], [3.867, 0.742, 11.329], [9.201, 5.213, 8.258], [2.552, 4.633, 12.685], [5.02, 5.27, 10.173], [3.167, 1.871, 7.708], [7.318, 8.254, 6.375], [9.941, 2.997, 22.994], [8.586, 10.0, 24.454], [3.335, 6.496, 24.464], [8.586, 6.496, 24.456], [9.954, 6.495, 22.987], [7.284, 4.744, 24.093], [9.954, 9.998, 22.985], [7.254, 6.713, 20.047], [3.563, 5.025, 15.923], [4.64, 0.89, 18.552], [2.039, 8.246, 24.094], [7.291, 8.247, 24.085], [4.539, 8.243, 18.646], [8.527, 1.26, 22.504], [6.136, 2.998, 24.522], [0.294, 6.387, 18.92], [8.295, 8.339, 20.446], [3.278, 4.739, 22.513], [9.818, 6.421, 20.827], [2.031, 1.248, 24.101], [5.329, 2.917, 11.393], [9.63, 1.685, 16.287], [1.665, 7.917, 19.306], [7.602, 0.764, 14.436], [0.468, 9.642, 19.146], [0.883, 2.997, 24.523], [5.806, 4.744, 22.709], [2.664, 4.129, 17.509], [8.422, 4.861, 20.43], [4.701, 6.497, 22.991], [0.558, 4.744, 22.711], [6.146, 6.502, 24.514], [6.646, 3.269, 17.053], [7.431, 10.035, 20.251], [3.29, 8.249, 22.51], [5.805, 1.251, 22.709], [4.689, 2.998, 23.0], [4.333, 6.676, 20.854], [3.452, 1.137, 20.259], [6.674, 4.274, 19.754], [6.147, 9.995, 24.515], [2.359, 10.168, 17.432], [5.816, 8.248, 22.697], [9.36, 3.054, 20.827], [7.284, 1.249, 24.092], [10.28, 1.11, 18.885], [4.701, 9.998, 22.993], [1.418, 8.473, 16.283], [3.327, 3.0, 24.482], [3.36, 8.39, 20.398], [8.528, 4.738, 22.505], [5.717, 2.727, 18.839], [0.894, 6.5, 24.518], [2.044, 10.189, 20.284], [3.335, 10.0, 24.465], [7.562, 1.867, 19.003], [0.557, 1.251, 22.71], [3.276, 1.26, 22.514], [4.301, 9.736, 17.326], [4.486, 10.013, 20.886], [2.033, 4.744, 24.1], [8.578, 2.998, 24.473], [9.552, 8.179, 18.879], [0.568, 8.247, 22.701], [2.177, 3.331, 13.569], [8.541, 8.249, 22.5], [8.747, 1.114, 20.37], [0.98, 1.309, 17.083], [9.895, 9.888, 20.865], [0.893, 9.994, 24.516], [4.669, 2.641, 20.692], [8.19, 8.484, 15.093], [9.35, 4.912, 18.582], [4.45, 4.239, 18.341], [8.654, 3.004, 17.568], [9.55, 10.39, 14.898], [10.558, 9.823, 16.981], [0.446, 7.78, 12.434], [5.991, 8.624, 10.912], [5.386, 6.054, 19.202], [3.431, 8.257, 15.971], [5.931, 3.718, 14.963], [1.189, 3.361, 16.076], [1.824, 5.191, 18.849], [2.31, 2.274, 18.319], [3.883, 6.588, 14.692], [0.574, 6.81, 16.922], [9.002, 6.185, 15.88]]}, "notes_on_the_results": {"known_limit": "Where our DFT code holds a lanthanide's 4f shell in the core, it uses pslibrary's PAW files with an added f projector. That projector was set by agreement with VASP, so a repeat in VASP isn't wholly independent. "}, "run_times": ["melt and quench of 2 cells with the learned potential PET-MAD, 64 runs (160 atoms): 2,707 to 10,926 s each on 4 vCPUs (AMD EPYC, Intel Xeon).", "r²SCAN relaxation in our DFT code, 126 runs (160 atoms): 123 to 1,698 s each on 16 vCPUs (AMD EPYC, Intel Xeon).", "HSE06 single point in our DFT code, 4 runs (160 atoms): 469 to 783 s each on 16 vCPUs (AMD EPYC, Intel Xeon)."]}